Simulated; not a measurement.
{"formula": "Ba3PbF8", "space_group": "I4/mmm", "property": "Bader charges", "method": {"name": "r²SCAN, with Bader's analysis of the density", "program": "our DFT code", "known_error": "In our tests on over 100 crystals, our DFT code's and VASP's mean charges of an element differed by 0.01 e in the median, and by about 0.3 e at most, in perchlorates, where our DFT code's match a calculation with all the electrons."}, "notes": ["A Bader charge is not an oxidation state: in a salt it's usually smaller, and in an alloy it also counts how the atoms share the space.", "Our own script averages the atoms' charges, and gives any maximum of the density on a bond between two like atoms of a non-metal or metalloid to those atoms.", "The values leave out spin–orbit coupling.", "The remaining notes are on the crystal's structure and ground state.", "Without spin–orbit coupling, the gap in r²SCAN of a halide of Tl or Pb is typically about 10% too narrow.", "With spin–orbit coupling a gap in r²SCAN is usually too narrow, so it needn't be nearer the real one than the gap without."], "values": {"mean_charges_e": {"Ba": 1.72, "Pb": 1.62, "F": -0.85}, "mean_basin_volumes_Å3": {"Ba": 24.1, "Pb": 21.6, "F": 16.2}}, "structure": {"cell": {"a": 6.127, "c": 12.241}, "sites": [["Ba", "2a", 0, 0, 0], ["Ba", "4d", 0, 0.5, 0.25], ["Pb", "2b", 0, 0, 0.5], ["F", "16m", 0.2444, 0.2444, 0.3775]], "relaxed_in": "r²SCAN", "starting_structure": "a calculated one, made by putting other elements into a structure from the Materials Project or the Crystallography Open Database and relaxing it with the learned potential PET-OMat"}, "ground_state": {"method": "r²SCAN", "program": "our DFT code", "energy_above_hull_meV_per_atom": 5, "magnetic_order": "none"}, "notes_on_the_results": {"notes": ["The basins leave out 3% of the cell, where the density is under 0.001 electrons per bohr³."]}, "run_times": {"this_property": ["Our DFT code, r²SCAN single point with Bader charges (12 atoms, 200 k-points): 7 s on 4 vCPUs (AMD EPYC)."]}}